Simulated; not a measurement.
{"formula": "KPtTeO6", "space_group": "P312", "property": "electric field gradients and quadrupole couplings", "method": {"name": "r²SCAN", "program": "dft", "known_error": "In our tests on 74 crystals, none a known magnet or with a U, 83 quadrupole couplings lay typically 10% from the measured ones, but small ones can be far off, and in four salts with nearly degenerate d orbitals Fe's Mössbauer splittings were mostly 1.6 to 3 times too large."}, "notes": ["The gradients are for atoms at rest. Vzz is the tensor's principal value of largest size. A coupling is the size of eQVzz/h, for the isotope's tabulated quadrupole moment Q (Stone, IAEA, INDC(NDS)-0833, 2021).", "Spin–orbit coupling is left out, which can move the gradients at and beside Pt and Te. In our tests it moved some heavy elements' by next to nothing, and Bi's in Bi₂Se₃ by over half.", "The remaining notes are on the crystal's structure and ground state.", "The ground state's two gaps alone don't show whether spin–orbit coupling has inverted the bands.", "Without a U, r²SCAN can turn an insulating oxide or halide with moments into a metal.", "r²SCAN can give a metal moments that are too large, or that the real one lacks, and can choose the wrong order."], "caution": "Some of these results are doubtful; see the notes after them.", "structure": {"cell": {"a": 5.207, "c": 6.022}, "sites": [["K", "1a", 0, 0, 0], ["Pt", "1d", "1/3", "2/3", 0.5], ["Te", "1f", "2/3", "1/3", 0.5], ["O", "6l", 0.3768, 0.0047, 0.68]], "relaxed_in": "r²SCAN", "starting_structure": "a calculated one from the Alexandria database"}, "values": {"sites": {"K": {"Vzz_1e21_V_per_m2": -2.48, "asymmetry": 0.14, "Vzz_axis": "along c", "isotope": "39K", "quadrupole_coupling_size_MHz": 3.62, "highest_NQR_line_MHz": 1.81}, "Pt": {"Vzz_1e21_V_per_m2": null}, "Te": {"Vzz_1e21_V_per_m2": 10.9, "asymmetry": 0.23}, "O": {"Vzz_1e21_V_per_m2": -13.5, "asymmetry": 0.7, "isotope": "17O", "quadrupole_coupling_size_MHz": 8.33, "highest_NQR_line_MHz": 2.32}}}, "ground_state": {"method": "r²SCAN", "program": "dft", "energy_above_hull_meV_per_atom": 34, "magnetic_order": "ferromagnetic", "kind_of_order_is_decided_in_this_method": false}, "notes_on_the_results": {"notes": ["In 10²¹ V/m², Vzz comes out as −19.2 (asymmetry 0.23) at Pt. That isn't given as a value, since it's what is left of large parts that cancel, on which our codes have disagreed.", "At Te and O, a coarser mesh of k-points may change the gradient by up to a quarter, or by 0.04 × 10²¹ V/m² where it is small.", "The gradients are those of the magnetic state, whose order, uneven filling of the orbitals or slight distortion can give a site a gradient or an asymmetry that the structure's symmetry forbids. Where it makes a site's atoms differ, the largest is given. Vzz runs from −13.5 to +8.9 at O. An NQR line leaves out the hyperfine field of that order, which would split it.", "The remaining notes are on the crystal's structure and ground state.", "The magnetic order is undecided, since the lowest states are too close to rank with confidence.", "A distortion to a lower symmetry strains the crystal by up to 1.6% and shifts atoms by up to 0.04 Å, which is averaged out in the structure that is given."]}, "run_times": {"this_property": ["r²SCAN single point with electric field gradients, 2 runs (9 atoms, spin-polarised): 38 s (1,296 k-points) and 4.8 min (2,800 k-points) on 16 vCPUs."]}}